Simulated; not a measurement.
{"formula": "Ag2SiS3", "space_group": "P2_1/c", "property": "lattice thermal conductivity", "of": {"temperature_K": 600}, "method": {"name": "the phonons' Boltzmann equation with three-phonon, four-phonon and isotope scattering, and wave-like tunnelling between branches, on forces from r²SCAN", "program": "The DFT code, phono3py 4.13 and FourPhonon 1.3, with our own scripts for the force constants", "known_error": "In our tests near 300 K, some in PBEsol, crystals that were too anharmonic for this method or had imaginary modes came out at 0.3 to 4 times the measured value."}, "notes": ["The crystal is taken as perfectly ordered, and any mixing of its elements on one kind of site, as in a solid solution, would usually lower the conductivity, and greatly if their masses differ widely.", "An element's sites are numbered in the order in which the structure lists them.", "Wavevectors q are in the reciprocal axes of the conventional cell.", "The remaining notes are on the crystal's structure and ground state.", "r²SCAN puts Cu's and Ag's filled d levels too high, so such a compound's gap is typically 0.6 to 1.1 eV too narrow, and can close."], "caution": "Some of these results are doubtful; see the notes after them.", "values": {"conductivity_W_per_m_K": null}, "structure": {"cell": {"a": 6.64, "b": 6.655, "c": 13.234, "beta": 118.14}, "sites": [["Ag", "4e", 0.0109, 0.1094, 0.3932], ["Ag", "4e", 0.2572, 0.5299, 0.7519], ["Si", "4e", 0.3441, 0.6547, 0.4992], ["S", "4e", 0.0582, 0.7493, 0.3481], ["S", "4e", 0.3483, 0.1704, 0.0204], ["S", "4e", 0.3896, 0.7024, 0.1494]], "relaxed_in": "r²SCAN", "starting_structure": "a calculated one from the Materials Project"}, "ground_state": {"method": "r²SCAN", "program": "dft", "energy_above_hull_meV_per_atom": 3, "magnetic_order": "none"}, "notes_on_the_results": {"notes": ["The conductivity isn't settled, since at 600 K the calculated widths of its phonons are on average 34.9% of their frequencies, counting none as over 100%, and we trust this perturbation theory only up to 8%. Without four-phonon scattering, whose calculated rates are unsure once they are so high, the mean width would be 15.0%. The fitted force constants give no imaginary phonon.", "The solution itself came to 0.32 W/(m K), as a mean over directions. That and the figures below may be far off, and count as no values. In our tests, crystals that were too anharmonic mostly came out at 0.4 to 0.9 times their measured conductivities, but CuI at 4 times. The force constants were fitted to the forces in 70 randomly displaced supercells, with Born charges found by perturbation theory with r²SCAN.", "By direction, the solution came to 0.34 W/(m K) along a, 0.34 along b and 0.29 along c.", "The heat capacity is 1.86 MJ/(m³ K). In displacements as large as classical thermal motion's, the cubic forces are 29% of the harmonic ones. The strongest bonds set that figure, which says little of a loosely held atom. Over all the modes, most of which carry little heat, the phonons' widths are on average 34.9% of their frequencies, and would be 15.0% without four-phonon scattering. Four-phonon collisions make 46% of the scattering of those that carry the heat.", "Half of the heat is carried by phonons below 52 cm⁻¹, and nine tenths below 569, in a spectrum that reaches 591 and whose widest gap runs from 286 to 376. Half is carried by free paths of over 0.41 nm, in modes that hold 1.2% of the heat capacity. Half is carried by phonons that are faster than 1.1 km/s, and half by those that live longer than 0.36 ps. These medians follow whichever modes still carry the heat, so more scattering can raise them.", "By frequency, in steps of 100 cm⁻¹ from zero, the shares of the heat are 59, 12, 5, 0, 5 and 19%. By branch, counted from the lowest at each wavevector, the first 6 carry 15, 19, 9, 1, 1 and 1%, and the other 66 together 54%.", "These are the 8 modes with the largest shares of the heat on this mesh of 245 wavevectors, each with its number of equivalent wavevectors, its frequency, speed and lifetime, and their joint share: branch 3 at q = (0, 0, 1/5), ×2, 19 cm⁻¹, 3.0 km/s, 2.2 ps, 4.8%; branch 1 at q = (0, 1/7, 1/5), ×4, 14 cm⁻¹, 1.3 km/s, 3.5 ps, 3.4%; branch 2 at q = (1/7, 0, −1/5), ×2, 13 cm⁻¹, 1.7 km/s, 3.6 ps, 3.4%; branch 2 at q = (0, 1/7, 0), ×2, 13 cm⁻¹, 1.7 km/s, 3.2 ps, 3.2%; branch 2 at q = (0, 0, 1/5), ×2, 11 cm⁻¹, 1.8 km/s, 3.2 ps, 2.6%; branch 1 at q = (0, 0, 1/5), ×2, 10 cm⁻¹, 1.7 km/s, 3.2 ps, 2.4%; branch 2 at q = (1/7, 0, 0), ×2, 15 cm⁻¹, 1.7 km/s, 2.4 ps, 2.1%; branch 2 at q = (1/7, 1/7, −1/5), ×4, 18 cm⁻¹, 1.6 km/s, 1.5 ps, 1.9%. The modes nearest Γ also stand for the longer waves that the mesh misses, so their shares, and those of the lowest frequencies, depend on the mesh. The four-phonon rates are sampled at random, so the lifetime and share of a mode that is scattered mostly that way can be far off.", "It would be 17% higher without four-phonon scattering, the same with one isotope of each element, and the same by relaxation times. Tunnelling between modes gives 88% of it, or 0.28 W/(m K), which is left out of the shares of the heat above. In grains of 100 nm, whose walls scatter every phonon, it is 0.32 W/(m K), or 100% as much. Of the heat in those grains, tunnelling aside, half is carried below 54 cm⁻¹ and nine tenths below 569, and the lowest three branches carry 42%. With the bulk crystal's tunnelling, the conductivity within such a grain is 0.33 W/(m K) along a, 0.34 along b and 0.29 along c. Tunnelling isn't calculated again for the mean values without four-phonon scattering, with one isotope of each element and in grains, but is held at 0.28 W/(m K).", "By the fitted force constants, the lowest optical mode at Γ is 26 cm⁻¹, moving the atoms mostly along c, with 93% of its kinetic energy on Ag (88% on Ag1); and the lowest mode of the waves that double the cell, at q = (0, 0, 1/2), is 21 cm⁻¹, with 82% of its kinetic energy on Ag (42% on Ag2 and 40% on Ag1) and 14% on S. Under 40 cm⁻¹ the fit can be off by tens of cm⁻¹, and can hide a weak instability.", "At 600 K its phonons are strongly damped. Heat then also shifts their frequencies, which is left out, and can change the value by a third or more.", "A separate calculation of its harmonic spectrum, by frozen waves, found no imaginary mode at its own wavevectors.", "The remaining notes are on the crystal's structure and ground state.", "Learned potentials relaxed some other structures of this formula and put them higher, and DFT didn't calculate them, so one may still be lower."]}, "run_times": {"this_property": ["Drawing of randomly displaced supercells: 2 s on 4 vCPUs (AMD EPYC).", "r²SCAN single point, 74 runs: from 14 s (72 atoms, 6 k-points) to 61 s (120 atoms, 8 k-points) on 16 vCPUs (AMD EPYC), summing to 37 min.", "r²SCAN DFPT permittivity and Born charges with their ground state (24 atoms, 36 k-points, further k-points of its own for the field's response): 87 s on 16 vCPUs (AMD EPYC).", "phono3py and FourPhonon, phonon Boltzmann transport with three-phonon scattering and randomly sampled four-phonon processes, after a fit of force constants to given forces (24 atoms, 245 three-phonon q-points): 7.7 min on 16 vCPUs (Intel Xeon).", "Together these used 12 vCPU-hours."]}}